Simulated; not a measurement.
{"formula": "Hf2ZrCo3", "space_group": "Cmmm", "property": "optical response and colour of a metal", "method": {"name": "r²SCAN", "program": "dft", "known_error": "In our tests on 21 metals, its reflectance near 633 nm missed the measured one by 4 percentage points in the median, but by 19 to 28 in copper, TiN and AuAl₂, and in an earlier test by 38 in VN."}, "notes": ["The spectrum is that of independent particles, without local fields or spin–orbit coupling. The free electrons' damping isn't calculated, but taken as 0.1 eV. The transitions between bands are smeared by 0.1 eV, and their lifetimes, which would smooth peaks and dips, are left out.", "A reflectance is a flat surface's at normal incidence, and the colour is that of its mirror reflection in daylight. They and ε are means over polarisations. The film is free-standing and has that mean ε, and the sunlight is AM1.5G. The sphere is far smaller than the wavelength, and a value for a range is a mean over photon energy.", "These are the figures of the magnetic order that is given, and can change much with that order. The plasma energy and colour can be far off if the moments are false.", "The lowest plasmon is taken as the first energy at which ε₁ rises through zero with an ε₂ under 2, or under 5 if that zero is sharp. The strongest peak of energy loss can lie far higher. Over 8 eV ε₁ often grazes zero, so the plasmon can be many eV wide, and another zero could have counted. Its energy hasn't been tested against measurement.", "The remaining notes are on the crystal's structure and ground state.", "r²SCAN puts the magnetic metals Cr, Fe and Co too low in energy beside many of their compounds, so one that has been made can seem unstable, most of all where that element is among its competing phases.", "r²SCAN can give a metal moments that are too large, or that the real one lacks, and can choose the wrong order."], "structure": {"cell": {"a": 4.502, "b": 13.513, "c": 3.181}, "sites": [["Hf", "4i", 0, 0.3328, 0], ["Zr", "2a", 0, 0, 0], ["Co", "2c", 0.5, 0, 0.5], ["Co", "4j", 0, 0.1685, 0.5]], "relaxed_in": "r²SCAN", "starting_structure": "a calculated one from the Alexandria database"}, "values": {"unscreened_plasma_energy_of_free_electrons_eV": 4.56, "least_unscreened_plasma_energy_over_polarisations_eV": 4.34, "polarisation_of_plasmon_and_onset": "none, as they are those of the mean ε", "lowest_plasmon_eV": 15.78, "interband_onset_eV": null, "reflectance_percent": {"450 nm": 49, "550 nm": 43, "633 nm": 44, "650 nm": 43}, "permittivity_at_633_nm": {"ε1": 9.3, "ε2": 15}, "interband_ε2": {"0.5 eV": 22, "0.75 eV": 22, "1 eV": 19, "1.25 eV": 14, "1.5 eV": 11, "2 eV": 15, "3 eV": 19, "5 eV": 13}, "colour_CIELAB": {"L*": 72, "a*": 2, "b*": -6, "C*": 6}, "sunlight_absorbed_by_an_opaque_piece_percent": 50, "daylight_through_a_10_nm_film_percent": 28, "width_of_hyperbolic_range_eV": 0.0, "absorption_of_a_small_sphere_in_water_um2_per_um3": {"400 to 700 nm": 10, "700 to 1350 nm": 7.8}, "mean_interband_ε2_from_800_to_2500_nm": 18}, "ground_state": {"method": "r²SCAN", "program": "dft", "energy_above_hull_meV_per_atom": 2, "magnetic_order": "ferromagnetic"}, "notes_on_the_results": {"notes": ["The free electrons' plasma energy is 4.56 eV (4.6 along a, 4.3 along b and 4.7 along c). The mean ε₁ first rises through zero at 1.33 eV, but with an ε₂ of 14 that is too damped to count as a plasmon. The lowest zero that is sharp, or has little loss, is the plasmon at 15.78 eV.", "Up to 8 eV, the mean ε₂ of the transitions between bands has a local peak of 20 at 2.8 eV. It is already over 1 at 0.3 eV, the lowest energy that is looked at, so no onset is given. A clear window, in which it stays under 1 just above the plasmon, is looked for only where the plasmon lies under 5 eV.", "Between 0.5 and 5 eV, a small sphere of it in water absorbs with its most prominent peak at 1.40 eV, where its cross-section for each volume is 10 μm² per μm³ and ε is 1.8 + 13i. By 5 eV that cross-section has risen further, to 42. The sphere's plasmon needs ε₁ near −3.5 and a small ε₂."]}, "run_times": {"this_property": ["r²SCAN single point with independent-particle optics (6 atoms, 1,152 k-points, 122 bands, k·p interpolation between the k-points, spin-polarised): 89 s on 16 vCPUs (AMD EPYC)."]}}